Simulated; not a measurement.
{"material": "C2/m TaSb₂(20-1) on I4₁/amd YSi₂(001)", "family": "joints between two conductors", "design": {"substrate": "YSi2", "film": "TaSb2", "fit": 1}, "method": "One abrupt interface between two stoichiometric slabs in vacuum, at 0 K, with the film strained to the substrate. Indices are on the axes of each space group's standard setting. Each crystal was relaxed beforehand in r²SCAN+rVV10 in VASP. The learned potential PET-MAD ranked its faces and endings, and with D3 chose the arrangement, and but for magnetic metals and some other magnets set the film's thinning and inner displacements and each slab's far face, which DFT holds as they are. r²SCAN+rVV10 in our DFT code (PAW, 480 eV, dipole correction) relaxed up to 6 Å on each side of the interface, and the same atoms of each slab alone, for up to three pairs of endings. The values are those of the pair with the highest work of separation less the cost of its two cuts, which is the potential's less what the bare slabs gain in DFT.", "check_against_measurements": {"summary": "The works were compared with published values for 30 pairs. The 6 pairs of solid elements, whose values rest on estimated surface energies, were 0.27 J/m² off (root mean square), but the 24 of a metal on a carbide, nitride or boride, mostly measured as liquid drops and then raised by 28% (the median by which the solid metals' calculated surface energies exceed their liquids' measured surface tensions), were 1.3 J/m² too high on average, and their differences hardly beat predicting none (1.15 against 1.26 J/m²). The work functions of 41 faces, nearly all of elements, were 0.31 eV off, and 0.11 eV too low on average. Works between other compounds, and the distance, are unchecked. About a fifth of the library was added after this comparison: most of its magnets, ordered alloys and semimetals, every crystal of over 24 atoms, and those with Pr, Nd or a noble gas.", "properties": {"work of separation": {"bar": "missed, with an error in a change of 1.18 J/m², against a bar of 0.45 and 1.44 for predicting no change", "least_change_taken_as_resolved": "1.45 J/m²"}, "contact potential": {"bar": "missed, with an error in a change of 0.41 eV, against a bar of 0.30 and 0.82 for predicting no change", "least_change_taken_as_resolved": "0.45 eV"}}}, "warnings": ["Nothing tests how far the two crystals would react in time, or whether this interface could be grown. Other faces, endings or oxygen contents can give very different values."], "caution": "Some of these results are doubtful; see the notes after them.", "substrate": {"formula": "YSi2", "space_group": "I4_1/amd", "lattice_lengths_A": [3.953, 3.953, 14.593], "face": "(001)", "cells_in_the_ending": 1, "outer_planes_before_relaxing": "Si, Y at 1.2 Å, Si at 2.4 Å", "on_the_relaxed_bare_face": "each element's outermost atom lies at a depth of 0.0 Å for Si and 1.1 Å for Y", "bare_work_function_eV": 4.52}, "film": {"formula": "TaSb2", "space_group": "C2/m", "lattice_lengths_A": [10.245, 3.672, 8.328], "face": "(20-1)", "cells_in_the_ending": 1, "outer_planes_before_relaxing": "Sb, Sb at 0.3 Å, Ta at 1.0 Å, Ta at 2.1 Å", "on_the_relaxed_bare_face": "each element's outermost atom lies at a depth of 0.0 Å for Sb and 1.0 Å for Ta", "note": "The lattice lengths are the unstrained crystal's, and the bare levels the strained film's.", "bare_work_function_eV": 4.92}, "fit": "5 cells of TaSb₂(20-1) on 8 of YSi₂(001), with [132] along [2-10], in 125.0 Å² and 186 atoms; the film is strained by −2.3% and −3.7% in the plane and +2.2% along its normal", "values": {"work_of_separation_J_per_m2": 1.18, "shortest_distance_across_A": 2.56, "contact_potential_eV": 0.4}, "standard_errors": {}, "definitions": {"work_of_separation_J_per_m2": "The energy to part the interface into two relaxed slabs, with the film still strained.", "shortest_distance_across_A": "The shortest distance between an atom of the substrate and one of the film.", "contact_potential_eV": "The film's work function less the substrate's, on the bare faces that join."}, "search": ["the learned potential PET-MAD, with D3's dispersion, relaxed 32 placings, and has a work of separation of 1.21 J/m² for this one", "YSi₂ ends, before relaxing and in one cell of its face, in Si, Y at 1.2 Å, Si at 2.4 Å", "TaSb₂ ends, before relaxing and in one cell of its face, in Sb, Sb at 0.3 Å, Ta at 1.0 Å, Ta at 2.1 Å"], "other_endings": [], "bonding": "shortest distance across 2.56 Å (Sb–Si, the film's atom first); contacts within 1.17 times their covalent radii and 0.7 Å of both atoms' shortest: Sb–Si 8.0 per nm² at 2.56–2.92 Å, Ta–Si 3.2 per nm² at 2.58–2.86 Å, Sb–Y 1.6 per nm² at 3.45–3.55 Å", "structure": {"cell_A": [[3.953, 7.905, 0.0], [-11.858, 7.905, 0.0], [0.0, 0.0, 43.2]], "symbols": "Si Y Si Si Y Si Si Y Si Si Y Si Si Y Si Si Y Si Si Y Si Si Y Si Si Y Si Si Y Si Si Y Si Si Y Si Si Y Si Si Y Si Si Y Si Si Y Si Si Y Si Si Y Si Si Y Si Si Y Si Si Y Si Si Y Si Si Y Si Si Y Si Si Y Si Si Y Si Si Y Si Si Y Si Si Y Si Si Y Si Si Y Si Si Y Si Sb Sb Ta Ta Sb Sb Sb Sb Ta Ta Sb Sb Sb Sb Ta Ta Sb Sb Sb Sb Ta Ta Sb Sb Sb Sb Ta Ta Sb Sb Sb Sb Ta Ta Sb Sb Sb Sb Ta Ta Sb Sb Sb Sb Ta Ta Sb Sb Sb Sb Ta Ta Sb Sb Sb Sb Ta Ta Sb Sb Sb Sb Ta Ta Sb Sb Sb Sb Ta Ta Sb Sb Sb Sb Ta Ta Sb Sb Sb Sb Ta Ta Sb Sb Sb Sb Ta Ta Sb Sb", "substrate_atoms": 96, "positions_from_the_learned_potential_A": [[-5.93, 7.9, 7.35], [-7.9, 9.88, 8.45], [-5.93, 7.9, 9.64], [-5.93, 9.88, 10.89], [-7.91, 7.9, 12.08], [-5.93, 9.88, 13.2], [-7.91, 9.88, 14.45], [-5.92, 7.91, 15.48], [-7.91, 9.62, 16.84], [-7.93, 7.78, 19.31], [-5.97, 9.89, 19.12], [-4.03, 11.79, 20.24], [-5.93, 11.85, 7.35], [-7.9, 13.83, 8.45], [-5.93, 11.85, 9.64], [-5.93, 13.83, 10.89], [-7.91, 11.86, 12.08], [-5.93, 13.83, 13.2], [-7.91, 13.83, 14.45], [-5.95, 11.88, 15.54], [-7.99, 13.89, 16.74], [-7.94, 11.78, 17.84], [-6.07, 13.76, 18.84], [-8.32, 6.13, 20.96], [-1.97, 3.95, 7.35], [-3.95, 5.93, 8.45], [-1.97, 3.95, 9.64], [-1.97, 5.93, 10.89], [-3.95, 3.95, 12.08], [-1.98, 5.93, 13.2], [-3.95, 5.93, 14.45], [-1.94, 3.94, 15.57], [-4.04, 5.84, 16.71], [-3.94, 3.76, 17.85], [-2.05, 5.92, 18.68], [-1.82, 7.58, 20.94], [-1.97, 7.9, 7.35], [-3.95, 9.88, 8.45], [-1.97, 7.9, 9.64], [-1.97, 9.88, 10.89], [-3.95, 7.9, 12.08], [-1.98, 9.88, 13.2], [-3.95, 9.88, 14.45], [-2.0, 7.9, 15.51], [-3.98, 9.99, 16.74], [-4.02, 7.93, 17.8], [-2.02, 9.99, 19.12], [-3.84, 4.03, 20.23], [-1.97, 11.85, 7.35], [-7.9, 5.93, 8.45], [-1.97, 11.85, 9.64], [-5.93, 5.93, 10.89], [-3.95, 11.86, 12.08], [-5.93, 5.93, 13.2], [-7.91, 5.93, 14.45], [-1.99, 11.85, 15.54], [-7.87, 6.42, 17.04], [-3.97, 12.03, 17.86], [-5.85, 5.83, 19.14], [-3.98, 7.87, 20.1], [-9.88, 7.9, 7.35], [0.0, 1.97, 8.45], [-9.88, 7.9, 9.64], [-9.88, 9.88, 10.89], [-7.91, 15.81, 12.08], [-9.88, 9.88, 13.2], [0.0, 1.98, 14.45], [-9.92, 7.9, 15.53], [0.03, 1.99, 16.8], [-0.02, 0.03, 18.16], [-9.82, 9.95, 19.14], [-7.85, 11.91, 20.2], [-9.88, 11.85, 7.35], [0.0, 5.93, 8.45], [-9.88, 11.85, 9.64], [1.98, 5.93, 10.89], [-0.0, 3.95, 12.08], [1.98, 5.93, 13.2], [0.0, 5.93, 14.45], [1.97, 3.94, 15.56], [0.09, 6.15, 16.84], [0.09, 4.02, 18.03], [2.03, 5.97, 19.21], [0.1, 0.79, 20.85], [1.98, 7.9, 7.35], [0.0, 9.88, 8.45], [1.98, 7.9, 9.64], [-1.97, 1.97, 10.89], [-0.0, 7.9, 12.08], [-1.98, 1.98, 13.2], [0.0, 9.88, 14.45], [2.0, 7.93, 15.51], [-0.03, 9.34, 17.07], [-0.01, 7.92, 19.4], [-1.92, 2.05, 19.08], [-1.39, 4.4, 20.96], [-9.58, 11.9, 35.85], [-5.96, 13.71, 35.59], [-7.06, 11.19, 34.68], [-7.93, 6.8, 33.58], [-5.04, 12.2, 33.02], [-8.5, 12.45, 32.58], [-9.37, 10.02, 30.64], [-5.71, 11.87, 30.31], [-8.36, 12.52, 29.66], [-3.76, 12.83, 28.47], [-6.4, 13.48, 27.81], [-8.27, 10.59, 27.49], [-3.63, 12.94, 25.56], [-7.08, 13.15, 25.14], [-8.17, 10.66, 24.5], [-9.02, 6.24, 23.43], [-6.2, 11.62, 22.55], [-9.79, 11.77, 22.31], [-8.0, 8.74, 35.85], [-4.38, 10.55, 35.59], [-5.48, 8.03, 34.68], [-2.4, 11.54, 33.58], [-3.46, 9.03, 33.02], [-6.92, 9.28, 32.58], [-7.79, 6.86, 30.64], [-4.13, 8.71, 30.31], [-6.78, 9.36, 29.66], [-2.18, 9.67, 28.47], [-4.82, 10.32, 27.81], [-6.69, 7.43, 27.49], [-2.05, 9.74, 25.55], [-5.51, 10.06, 25.13], [-6.57, 7.55, 24.54], [-3.52, 11.09, 23.4], [-4.6, 8.59, 22.63], [-8.09, 8.73, 22.29], [-6.42, 5.58, 35.85], [-2.8, 7.39, 35.59], [-3.9, 4.86, 34.68], [-0.82, 8.38, 33.58], [-1.88, 5.87, 33.02], [-5.34, 6.12, 32.58], [-2.26, 11.61, 30.64], [-2.55, 5.55, 30.31], [-5.2, 6.2, 29.66], [-0.6, 6.51, 28.47], [-3.24, 7.16, 27.81], [-5.11, 4.27, 27.49], [-0.43, 6.56, 25.55], [-3.97, 6.85, 25.2], [-4.99, 4.3, 24.6], [-1.97, 7.78, 23.49], [-3.08, 5.35, 22.75], [-6.29, 5.64, 22.42], [-0.88, 10.32, 35.85], [-1.22, 4.22, 35.59], [-2.32, 1.7, 34.68], [0.76, 5.22, 33.58], [-0.3, 2.71, 33.02], [-3.75, 2.96, 32.58], [-0.68, 8.44, 30.64], [-0.97, 2.38, 30.31], [-3.61, 3.04, 29.66], [0.99, 3.35, 28.47], [-1.66, 3.99, 27.81], [0.42, 9.01, 27.49], [1.11, 3.39, 25.51], [-2.34, 3.61, 25.15], [0.54, 9.05, 24.44], [-0.41, 4.62, 23.42], [-1.48, 2.11, 22.43], [-1.08, 10.26, 22.34], [0.7, 7.16, 35.85], [0.36, 1.06, 35.59], [3.22, 6.45, 34.68], [-9.51, 9.96, 33.58], [-10.58, 7.45, 33.02], [1.78, 7.7, 32.58], [0.9, 5.28, 30.64], [-7.29, 15.03, 30.31], [1.92, 7.78, 29.66], [-9.29, 8.09, 28.47], [-0.08, 0.83, 27.81], [2.0, 5.85, 27.49], [-9.17, 8.19, 25.53], [3.2, 8.37, 25.08], [2.15, 5.86, 24.48], [-10.66, 9.33, 23.32], [-7.7, 14.62, 22.47], [0.61, 7.05, 22.33]], "relaxed_positions_A": [[-5.93, 7.9, 7.35], [-7.9, 9.88, 8.45], [-5.93, 7.9, 9.64], [-5.93, 9.88, 10.89], [-7.91, 7.9, 12.08], [-5.93, 9.88, 13.2], [-7.91, 9.88, 14.45], [-5.92, 7.91, 15.49], [-7.94, 9.61, 16.84], [-7.93, 7.81, 19.4], [-5.95, 9.89, 18.99], [-4.07, 11.82, 20.06], [-5.93, 11.85, 7.35], [-7.9, 13.83, 8.45], [-5.93, 11.85, 9.64], [-5.93, 13.83, 10.89], [-7.91, 11.86, 12.08], [-5.93, 13.83, 13.2], [-7.91, 13.83, 14.45], [-5.97, 11.87, 15.51], [-7.98, 13.89, 16.76], [-7.96, 11.79, 17.86], [-6.08, 13.78, 18.84], [-8.28, 6.11, 20.97], [-1.97, 3.95, 7.35], [-3.95, 5.93, 8.45], [-1.97, 3.95, 9.64], [-1.97, 5.93, 10.89], [-3.95, 3.95, 12.08], [-1.98, 5.93, 13.2], [-3.95, 5.93, 14.45], [-1.93, 3.96, 15.57], [-4.06, 5.83, 16.7], [-3.95, 3.73, 17.8], [-2.1, 5.9, 18.7], [-1.79, 7.71, 20.9], [-1.97, 7.9, 7.35], [-3.95, 9.88, 8.45], [-1.97, 7.9, 9.64], [-1.97, 9.88, 10.89], [-3.95, 7.9, 12.08], [-1.98, 9.88, 13.2], [-3.95, 9.88, 14.45], [-2.01, 7.9, 15.5], [-3.98, 10.02, 16.74], [-4.01, 7.92, 17.76], [-2.06, 10.01, 19.07], [-3.86, 4.0, 20.19], [-1.97, 11.85, 7.35], [-7.9, 5.93, 8.45], [-1.97, 11.85, 9.64], [-5.93, 5.93, 10.89], [-3.95, 11.86, 12.08], [-5.93, 5.93, 13.2], [-7.91, 5.93, 14.45], [-1.97, 11.83, 15.5], [-7.89, 6.68, 17.17], [-3.96, 12.18, 17.7], [-5.84, 5.85, 19.09], [-3.97, 7.9, 20.07], [-9.88, 7.9, 7.35], [0.0, 1.97, 8.45], [-9.88, 7.9, 9.64], [-9.88, 9.88, 10.89], [-7.91, 15.81, 12.08], [-9.88, 9.88, 13.2], [0.0, 1.98, 14.45], [-9.94, 7.91, 15.54], [0.02, 2.03, 16.81], [-0.01, 0.03, 18.13], [-9.85, 9.95, 19.17], [-7.8, 11.87, 20.23], [-9.88, 11.85, 7.35], [0.0, 5.93, 8.45], [-9.88, 11.85, 9.64], [1.98, 5.93, 10.89], [0.0, 3.95, 12.08], [1.98, 5.93, 13.2], [0.0, 5.93, 14.45], [1.96, 3.95, 15.55], [0.06, 6.26, 16.93], [0.08, 4.05, 18.04], [2.08, 6.01, 19.23], [0.05, 0.63, 20.76], [1.98, 7.9, 7.35], [0.0, 9.88, 8.45], [1.98, 7.9, 9.64], [-1.97, 1.97, 10.89], [0.0, 7.9, 12.08], [-1.98, 1.98, 13.2], [0.0, 9.88, 14.45], [2.01, 7.93, 15.55], [-0.06, 9.26, 17.11], [-0.04, 7.9, 19.31], [-1.94, 2.01, 19.03], [-1.35, 4.24, 20.91], [-9.58, 11.76, 35.9], [-5.96, 13.57, 35.64], [-7.06, 11.05, 34.73], [-7.93, 6.66, 33.63], [-5.04, 12.06, 33.07], [-8.49, 12.31, 32.63], [-9.37, 9.89, 30.69], [-5.71, 11.73, 30.36], [-8.35, 12.38, 29.71], [-3.75, 12.7, 28.52], [-6.4, 13.34, 27.86], [-8.27, 10.45, 27.54], [-3.61, 12.8, 25.58], [-7.07, 13.02, 25.15], [-8.16, 10.54, 24.56], [-9.02, 6.11, 23.43], [-6.18, 11.49, 22.55], [-9.72, 11.66, 22.36], [-8.0, 8.6, 35.9], [-4.38, 10.41, 35.64], [-5.48, 7.89, 34.73], [-2.39, 11.4, 33.63], [-3.46, 8.89, 33.07], [-6.91, 9.15, 32.63], [-7.79, 6.72, 30.69], [-4.13, 8.57, 30.36], [-6.77, 9.22, 29.71], [-2.17, 9.53, 28.52], [-4.82, 10.18, 27.86], [-6.69, 7.29, 27.54], [-2.04, 9.61, 25.55], [-5.52, 9.93, 25.17], [-6.55, 7.42, 24.6], [-3.55, 10.93, 23.42], [-4.57, 8.41, 22.64], [-8.05, 8.62, 22.41], [-6.42, 5.44, 35.9], [-2.8, 7.25, 35.64], [-3.89, 4.73, 34.73], [-0.81, 8.24, 33.63], [-1.88, 5.73, 33.07], [-5.33, 5.98, 32.63], [-2.26, 11.47, 30.69], [-2.55, 5.41, 30.36], [-5.19, 6.06, 29.71], [-0.59, 6.37, 28.52], [-3.23, 7.02, 27.86], [-5.11, 4.13, 27.54], [-0.42, 6.45, 25.55], [-3.95, 6.72, 25.21], [-4.96, 4.16, 24.61], [-1.95, 7.65, 23.48], [-3.04, 5.22, 22.72], [-6.33, 5.5, 22.51], [-0.88, 10.18, 35.9], [-1.21, 4.08, 35.64], [-2.31, 1.56, 34.73], [0.77, 5.08, 33.63], [-0.3, 2.57, 33.07], [-3.75, 2.82, 32.63], [-0.67, 8.3, 30.69], [-0.97, 2.24, 30.36], [-3.61, 2.9, 29.71], [0.99, 3.21, 28.52], [-1.65, 3.86, 27.86], [0.43, 8.87, 27.54], [1.1, 3.25, 25.51], [-2.33, 3.51, 25.16], [0.56, 8.94, 24.45], [-0.39, 4.51, 23.4], [-1.47, 2.0, 22.42], [-1.07, 10.16, 22.38], [0.7, 7.02, 35.9], [0.37, 0.92, 35.64], [3.22, 6.31, 34.73], [-9.51, 9.82, 33.63], [-10.57, 7.31, 33.07], [1.78, 7.56, 32.63], [0.91, 5.14, 30.69], [-7.29, 14.89, 30.36], [1.92, 7.64, 29.71], [-9.29, 7.95, 28.52], [-0.07, 0.69, 27.86], [2.01, 5.71, 27.54], [-9.17, 8.05, 25.53], [3.21, 8.25, 25.09], [2.15, 5.73, 24.53], [-10.66, 9.2, 23.3], [-7.7, 14.53, 22.48], [0.63, 6.91, 22.33]], "largest_force_eV_per_A": 0.149}, "notes_on_the_results": {"warnings": ["TaSb₂ has few states at its Fermi level, which its faces, strain or doping can therefore move, and it's calculated without spin–orbit coupling.", "The joined cell has rearranged, moving an atom of Si in YSi₂ by 1.9 Å, and another search could end elsewhere."]}, "run_times": ["structure search with the learned potential PET-MAD and D3 (186 atoms): 361 s on 16 vCPUs (AMD EPYC).", "r²SCAN+rVV10 relaxation of a slab in our DFT code, 3 runs (90 to 186 atoms): 117 to 1,227 s each on 16 vCPUs (Intel Xeon).", "r²SCAN+rVV10 single point of a slab in our DFT code (186 atoms): 686 s on 60 vCPUs (Intel Xeon).", "r²SCAN+rVV10 single point of a slab in our DFT code, 2 runs (90 to 96 atoms): 462 to 517 s each on 16 vCPUs (Intel Xeon)."]}